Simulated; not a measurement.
{"step": "AlH2(CH3)* → AlH(CH3)* + H*", "face": "Ni₂Al₃(10-11)", "about": "Part of a network of reactions for the thermal atomic layer deposition of Ni2Al3 on itself. The slab was cut from the crystal at rev-vdW-DF2's lattice (a = 4.023, c = 4.895 Å), and is 8.5 Å thick, with its lowest 56% of atoms held and Al outermost. In rev-vdW-DF2 it had the lowest surface energy of 27 endings of 9 low-index faces that aren't polar, each in its smallest cell, at chemical potentials midway between those of the film's equilibria with its two neighbouring solids. In rev-vdW-DF2's tests of this slab with Cl, CO and an adatom, a finer k-mesh than the energies' moved an energy of adsorption by up to 0.01 eV (0.9%), a wider cell (where the site was the same) by 0.01 eV (0.9%), and more held layers by 0.04 eV (2.9%), where the percentages are of those energies' mean size.", "method": "Plane-wave PAW DFT in our DFT code. rev-vdW-DF2 made the structures and vibrations, from starts that learned potentials proposed, and r²SCAN+rVV10, optB88-vdW and RPBE are single points on those structures. optB88-vdW is close kin to rev-vdW-DF2, so their agreement shows little, and RPBE has no dispersion, so it binds large fragments too weakly. A star marks what is adsorbed. Each fragment is alone in its cell on a clean face, where a film that grows is crowded and rough. Energies are electronic, with no zero-point energy unless they say so. The slab is Al60Ni30, with its lowest 50 atoms held, in a cell of 1.21 nm² by 25 Å, with a dipole correction. Its k-mesh is 2×2 shifted for structures and 3×3 for energies, which are extrapolated from a Gaussian smearing of 0.2 eV. Each energy had a search for lower electronic states. rev-vdW-DF2's also tested for a magnet, and the other methods have spin only where it found one. Wavenumbers are with the slab held still, so by the reduced mass the stretch of a bond to one of its atoms is too low, by up to about half where that atom is much the lighter. Reactants and products are each at their lowest found, and apart, from runs that aren't among those timed here. Free molecules and solids were relaxed in rev-vdW-DF2 too, in cells and meshes of their own, and each method has one cutoff for them and the slab. Atoms count as bonded within 1.22 times the sum of their covalent radii plus 0.1 Å, and hollows of different stacking aren't told apart.", "search": "The learned potential PET-MAD began 18 scans and 40 guesses with the bonds half made, and refined the lowest, which it also tried at 24 other places. Another learned potential climbed from 32 copies of the lowest tops. DFT tried 4 of the lowest paths, and a lower one may exist. Moves between sites and conformers are taken to be faster than the step. One calculator jumped between all these structures, which is the likely cause of any warning on its trajectory's energy.", "known_errors": ["Against 15 barriers of small molecules on Ru, Rh, Ir and NiAl, derived from measurements (three are those of functionals that match molecular beams, one of them RPBE), the mean absolute error was 0.41 eV (46% of the mean size) in rev-vdW-DF2, 0.50 (55%) in r²SCAN+rVV10, 0.35 (39%) in optB88-vdW and 0.16 (18%) in RPBE. On average rev-vdW-DF2 put the 7 from the gas 0.56 eV (77%) too low, the 5 splittings on the surface 0.29 eV (31%) too low and the 3 recombinations 0.28 eV (22%) too high. In rev-vdW-DF2, 29 differences between them of over 0.2 eV (0.87 on average) were 58% off, and 86% had the right sign. So rev-vdW-DF2 missed our pass mark (0.2 eV and 25%, with differences under 50% off and 85% right in sign). RPBE met it. Trends between faces are barely tested. No measured case had a halogen, a precursor or a large ligand, or was on Mo or a silicide.", "In all 26 whole reactions that were checked against tabulated enthalpies (of metal halides, carbonyls and RuO₄), all four methods put the way from the gaseous precursor to the film too far uphill, by a mean 1.6 to 1.9 eV a molecule (47% to 57% of the mean size). Their spread doesn't show this error, and how it's shared among the steps is unknown.", "A random 162 steps were searched again on PET-MAD alone, about three times as hard and from another seed. In rev-vdW-DF2 its top was over 0.1 eV lower (about 14% of a typical barrier) in 24, and that much higher in 11. Only 10 of the lower ones were converged saddles that lead to the products, and those were at most 0.5 eV lower.", "As a test of the program alone, VASP made r²SCAN+rVV10 single points on the same structures for 1099 steps of smaller fragments without spin. Its barriers differed from our DFT code's by a mean 0.004 eV (0.6% of their mean size), and by at most 0.03."], "outcome": "The top is a saddle that was converged on DFT's forces, with a negative curvature along its mode. DFT relaxations from its two sides gave the structures before and after it. Those could stop at 0.05 eV/Å, so either may be a shelf and no true minimum.", "top_above_the_reactants_eV": {"rev-vdW-DF2": 0.29, "r²SCAN+rVV10": 0.36, "optB88-vdW": 0.29, "RPBE": 0.29, "range": "0.07 eV, 23% of their mean size (0.07 eV without RPBE)"}, "top_above_the_free_molecule_eV": {"rev-vdW-DF2": -2.01, "r²SCAN+rVV10": -2.25, "optB88-vdW": -1.99, "RPBE": -1.63, "range": "0.62 eV, 31% of their mean size (0.26 eV without RPBE)", "signs": "agree"}, "reaction_energy_eV": {"rev-vdW-DF2": -0.04, "r²SCAN+rVV10": 0.05, "optB88-vdW": -0.06, "RPBE": -0.1, "range": "0.15 eV, of values near zero (0.11 eV without RPBE)", "signs": "differ"}, "rates": {"about": "By transition-state theory, at kT/h over the highest in free energy of the top and the two sides, with no tunnelling, diffusion or count of equivalent paths. Where two fragments meet, a constant is per site, and is to be multiplied by both coverages. The adsorbate's atoms vibrate harmonically on a rigid slab, with imaginary modes and those under 50 cm⁻¹ raised to that, which understates the entropy of what is loosely bound.", "°C": [200, 300, 400], "forward": {"rev-vdW-DF2_zero_point_change_to_the_top_eV": -0.05, "rev-vdW-DF2_prefactor_over_the_top_at_300_°C_per_s": "1.0e+13", "log10_rate_constant_per_s": {"rev-vdW-DF2": [10.3, 10.8, 11.2], "r²SCAN+rVV10": [9.6, 10.3, 10.7], "optB88-vdW": [10.3, 10.8, 11.2], "RPBE": [10.4, 10.9, 11.3], "range": [0.8, 0.6, 0.6], "range_without_RPBE": [0.7, 0.5, 0.5]}}, "backward": {"rev-vdW-DF2_zero_point_change_to_the_top_eV": -0.02, "rev-vdW-DF2_prefactor_over_the_top_at_300_°C_per_s": "4.0e+12", "log10_rate_constant_per_s": {"rev-vdW-DF2": [9.3, 9.9, 10.3], "r²SCAN+rVV10": [9.6, 10.2, 10.5], "optB88-vdW": [9.1, 9.7, 10.2], "RPBE": [8.7, 9.4, 9.9], "range": [0.9, 0.8, 0.6], "range_without_RPBE": [0.5, 0.5, 0.3]}}, "from_the_gas": {"about": "Of an ideal gas that is trapped at every collision, and then either leaves or takes this step, on 15 sites a nm².", "collisions_per_site_and_s_at_10_Pa": [12000.0, 11000.0, 10000.0], "log10_chance_per_collision": {"rev-vdW-DF2": [0.0, 0.0, 0.0], "r²SCAN+rVV10": [0.0, 0.0, 0.0], "optB88-vdW": [0.0, 0.0, 0.0], "RPBE": [0.0, 0.0, 0.0], "range": [0.0, 0.0, 0.0], "range_without_RPBE": [0.0, 0.0, 0.0]}}}, "in_rev-vdW-DF2": {"apart": {"AlH2(CH3)*": "Al to 4 Al; H to 1 Al (×2)", "AlH(CH3)*": "Al to 4 Al; H to 1 Al", "H*": "H to 1 Al"}, "along_the_path": {"before": {"eV_against_the_top_on_the_structures_mesh": -0.29, "parting_Al1–H7_Å": 1.96, "bonded": "Al to 4 Al; H to 1 Al (×2)"}, "top": {"eV_against_the_top_on_the_structures_mesh": 0.0, "parting_Al1–H7_Å": 3.1, "bonded": "Al to 4 Al; H to 1 Al (×2)"}, "after": {"eV_against_the_top_on_the_structures_mesh": -0.05, "parting_Al1–H7_Å": 3.43, "bonded": "Al to 4 Al; H to 1 Al; H to 2 Al"}}, "at_the_top": {"bonds_to_the_slab_Å": {"Al1–Al(s)": [2.63, 2.69, 2.7, 2.82], "H6–Al(s)": [1.71], "H7–Al(s)": [1.7]}, "own_bonds_Å": {"Al1–C2": 1.97, "C2–H3": 1.1, "C2–H4": 1.1, "C2–H5": 1.1, "Al1–H6": 1.81}, "bader_charge_e": -1.16, "bader_charges_e": {"Al1": 1.14, "C2": -0.7, "H3": 0.0, "H4": 0.01, "H5": 0.0, "H6": -0.87, "H7": -0.74}, "work_function_eV": {"clean": 3.87, "with_it": 4.07}, "largest_move_of_a_slab_atom_Å": 0.42, "wavenumbers_cm-1": "356i 5 64 90 140 185 209 505 587 624 640 653 1053 1159 1395 1400 1404 1417 2945 3025 3030", "structure_Å": "Al1 0.00 0.00 1.95; C2 0.15 0.26 3.89; H3 -0.84 0.25 4.37; H4 0.63 1.23 4.11; H5 0.76 -0.53 4.35; H6 -0.88 -1.58 1.80; H7 2.12 2.24 1.56; Al(s) 1.70 -0.83 0.02; Al(s) -1.59 1.12 0.09; Al(s) 1.16 1.89 0.20; Al(s) -0.98 -1.58 0.09"}}, "notes": ["No barrier was sought between the gas and its adsorbed state."], "run_times": ["a search for a fragment's poses with the learned potential PET-MAD (97 atoms): 192 s on 16 vCPUs (AMD EPYC).", "a search for a step's saddles with the learned potential PET-MAD (97 atoms): 1,166 s on 16 vCPUs (AMD EPYC).", "rev-vdW-DF2 search for a saddle and its ends in our DFT code, with the learned potential PET-MAD choosing the steps, 2 runs (97 atoms): 221 to 555 s each on 16 vCPUs (AMD EPYC).", "rev-vdW-DF2 relaxation of a slab in our DFT code (90 atoms): 31 s on 16 vCPUs (AMD EPYC).", "rev-vdW-DF2 single point on a slab in our DFT code, with a search for lower electronic states, 3 runs (90 to 97 atoms): 43 to 854 s each on 16 vCPUs (Intel Xeon).", "r²SCAN+rVV10 single point on a slab in our DFT code, with a search for lower electronic states, 2 runs (90 to 97 atoms): 116 to 135 s each on 16 vCPUs (AMD EPYC).", "optB88-vdW single point on a slab in our DFT code, with a search for lower electronic states, 2 runs (90 to 97 atoms): 32 to 109 s each on 16 vCPUs (AMD EPYC, Intel Xeon).", "RPBE single point on a slab in our DFT code, with a search for lower electronic states, 2 runs (90 to 97 atoms): 42 to 90 s each on 16 vCPUs (AMD EPYC, Intel Xeon).", "searches for saddles and their ends with a learned potential, and not DFT (97 atoms): 9 s on one shared H100.", "rev-vdW-DF2 force constants of an adsorbate by finite differences in our DFT code, 2 runs (97 atoms): 237 to 299 s each on 16 vCPUs (AMD EPYC)."]}